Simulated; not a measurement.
{"formula": "Ag3TeI", "space_group": "R3", "property": "band gap", "method": {"name": "HSE06, without phonons or spin–orbit coupling, but for the values that name the coupling", "program": "dft", "known_error": "In our tests on 80 compounds of Cu or Ag, HSE06 missed the measured gap by 0.35 eV on average, and was usually too narrow."}, "notes": ["HSE06's band edges were sought on its k-mesh, at points where the ground state's bands lie at or near their edges, and where its own levels pointed to a narrower gap. So a place that symmetry doesn't fix is usually taken from those bands, and is only rough.", "The change that spin–orbit coupling makes to the gap is from HSE06 made self-consistent with it.", "Coordinates of k are in the reciprocal axes of the conventional cell."], "structure": {"cell": {"a": 7.179, "c": 8.813}, "sites": [["Ag", "9b", 0.027, 0.2463, 0], ["Te", "3a", 0, 0, 0.2586], ["I", "3a", 0, 0, 0.6949]], "relaxed_in": "r²SCAN+rVV10", "starting_structure": "a calculated one, made by putting other elements into a structure from the Materials Project or the Crystallography Open Database and relaxing it with the learned potential PET-OMat"}, "values": {"band_gap_eV": 1.6, "gap_type": "indirect", "valence_top_at": "near k = (0.13, −0.03, 0.01)", "conduction_bottom_at": "Γ", "least_direct_gap_eV": 1.64, "least_direct_gap_at": "near k = (0.05, 0.01, 0)", "band_gap_with_spin_orbit_eV": 1.36, "gap_type_with_spin_orbit": "indirect, but nearly direct", "least_direct_gap_with_spin_orbit_eV": 1.39}, "ground_state": {"method": "r²SCAN+rVV10", "program": "dft", "energy_above_hull_meV_per_atom": 24, "band_gap_eV": 1.19, "band_gap_with_spin_orbit_eV": 0.99, "magnetic_order": "none"}, "notes_on_the_results": {"notes": ["At their nearest, the two edges' k-points lie 0.12 Å⁻¹ apart.", "The remaining notes are on the crystal's structure and ground state.", "Another structure of this formula, one from Alexandria in space group Pmmn, lies 20 meV per atom below the crystal."]}, "run_times": {"this_property": ["HSE06 single point with band energies, 2 runs (5 atoms): 22 s (32 k-points, bands at 4 k-points) and 41 s (108 k-points, bands at 5 k-points) on 16 vCPUs.", "HSE06+SOC single point with band energies (5 atoms, 32 k-points, bands at 4 k-points): 2.6 min on 16 vCPUs (Intel Xeon).", "Together these used 59 vCPU-minutes."]}}